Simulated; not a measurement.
{"formula": "TiAl3", "space_group": "I4/mmm", "property": "relaxed structure and ground state", "method": {"name": "vdW-DF2", "program": "VASP 6.6.1", "in_general": "The crystal is relaxed with density functional theory in VASP, a plane-wave PAW code, using vdW-DF2, a nonlocal van der Waals functional, with spin. DFT starts from a learned potential's guess (PET-MAD or PET-OMat) where that lies near the starting structure, and from the starting structure too where the guess goes far. A few collinear magnetic orders are tried wherever a moment survives, and the relaxation keeps the starting symmetry unless such an order lowers it. All this is at 0 K, for perfectly ordered crystals, without zero-point energy, spin–orbit coupling or a Hubbard U. VASP gives the energies, forces and stresses, and our own optimiser moves the atoms and the cell, with the stress corrected for the finite cutoff."}, "values": {"volume_Å3_per_atom": 16.32, "density_g_per_cm3": 3.28, "formation_energy_eV_per_atom": -0.392, "band_gap_eV": 0.0, "magnetic_order": "none"}, "structure": {"cell": {"a": 3.871, "c": 8.711}, "sites": [["Ti", "2a", 0, 0, 0], ["Al", "2b", 0, 0, 0.5], ["Al", "4d", 0, 0.5, 0.25]], "relaxed_in": "vdW-DF2", "starting_structure": "a calculated one from the Materials Project", "before_relaxation": {"space_group": "I4/mmm", "cell": {"a": 3.822, "c": 8.561}, "sites": [["Ti", "2a", 0, 0, 0], ["Al", "2b", 0, 0, 0.5], ["Al", "4d", 0, 0.5, 0.25]]}}, "notes_on_the_results": {"notes": ["Relaxed TiAl₃: space group I4/mmm, 4 atoms in the primitive cell, 16.32 Å³ per atom, 3.28 g/cm³", "Neighbours: Ti has 12 Al (4 at 2.74 and 8 at 2.91 Å) [cuboctahedron]. Al1 has 4 Ti at 2.74 Å and 8 Al at 2.91 Å [cuboctahedron]. Al2 has 8 Al (4 at 2.74 and 4 at 2.91 Å) and 4 Ti at 2.91 Å [cuboctahedron]. The shortest Ti–Ti distance is 3.87 Å.", "Formation energy: −0.392 eV per atom, from hcp Ti (space group P6_3/mmc) and fcc Al (space group Fm-3m).", "Magnetism: no moments survive from a start with parallel spins.", "Band gap (vdW-DF2): none, so it is a metal. The density of states at the Fermi level, averaged over about 0.1 eV, is 0.45 per eV per atom."]}, "run_times": {"this_calculation": ["VASP, vdW-DF2 single point (4 atoms, 75 k-points, spin-polarised, light settings): 15 s on 16 vCPUs (AMD EPYC).", "The learned potential PET-OMat, finite-difference Hessian to precondition DFT's relaxation, 2 runs (4 atoms): 9 to 10 s each on 4 vCPUs (Intel Xeon).", "VASP, vdW-DF2 relaxation, 2 runs (4 atoms): 64 s (288 k-points, 4 steps) and 1.7 min (1,600 k-points, 3 steps) on 16 vCPUs (AMD EPYC).", "VASP, vdW-DF2 single point with band energies (4 atoms, 800 k-points, bands at 153 k-points): 37 s on 16 vCPUs (AMD EPYC).", "Together these used 59 vCPU-minutes."]}}